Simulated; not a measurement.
{"formula": "Rb7RhO6", "space_group": "Ibam", "property": "Bader charges", "method": {"name": "r²SCAN, with Bader's analysis of the density", "program": "our DFT code", "known_error": "In our tests on over 100 crystals, our DFT code's and VASP's mean charges of an element differed by 0.01 e in the median, and by about 0.3 e at most, in perchlorates, where our DFT code's match a calculation with all the electrons."}, "notes": ["Sites are numbered by element in the order of the structure's list, and are given only where an element's atoms differ by 0.05 e or more.", "A Bader charge is not an oxidation state: in a salt it's usually smaller, and in an alloy it also counts how the atoms share the space.", "Our own script averages the atoms' charges, and gives any maximum of the density on a bond between two like atoms of a non-metal or metalloid to those atoms.", "Electrons between the atoms, as in an electride, count as an atom's unless the density has a maximum there.", "The remaining notes are on the crystal's structure and ground state.", "Without a U, r²SCAN can turn an insulating oxide or halide with moments into a metal.", "r²SCAN can give a metal moments that are too large, or that the real one lacks, and can choose the wrong order."], "caution": "The crystal's structure or ground state is in some doubt; see the notes after the results.", "values": {"mean_charges_e": {"Rb": 0.81, "Rh": 1.37, "O": -1.17}, "charges_of_unlike_sites_e": {"O1": -1.34, "O2": -1.09}, "mean_basin_volumes_Å3": {"Rb": 27.3, "Rh": 18.3, "O": 18.8}}, "structure": {"cell": {"a": 7.244, "b": 13.089, "c": 13.595}, "sites": [["Rb", "4a", 0, 0, 0.25], ["Rb", "8j", 0.2337, 0.0365, 0], ["Rb", "16k", 0.1382, 0.2715, 0.1282], ["Rh", "4b", 0.5, 0, 0.25], ["O", "8j", 0.0874, 0.846, 0], ["O", "16k", 0.1698, 0.4005, 0.294]], "relaxed_in": "r²SCAN", "starting_structure": "a calculated one from the Alexandria database"}, "ground_state": {"method": "r²SCAN", "program": "our DFT code", "energy_above_hull_meV_per_atom": 48, "magnetic_order": "antiferromagnetic", "kind_of_order_is_decided_in_this_method": false}, "notes_on_the_results": {"notes": ["The remaining notes are on the crystal's structure and ground state.", "The magnetic order is undecided, since the orders that were compared may have ended in different structures or states.", "Against the structure on which the magnetic orders were first compared, the lowest one's relaxation shifts atoms by up to 0.04 Å.", "The ground state's Fermi level lies about 0.1 eV below a gap of about 0.7 eV, with 4 holes between them for every 56 atoms.", "The ground state leaves out spin–orbit coupling, which is strong on Rh, and can change or remove the moments, and with them the order and any gap."]}, "run_times": {"this_property": ["Our DFT code, r²SCAN single point with Bader charges (56 atoms, 72 k-points, spin-polarised): 3.4 min on 16 vCPUs (AMD EPYC)."]}}